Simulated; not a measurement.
{"formula": "RuIrZnGe", "space_group": "F-43m", "property": "orbital make-up of the electronic states", "method": {"name": "r²SCAN, with Löwdin's projections of the states", "program": "our DFT code", "known_error": "In our tests on 61 crystals, our DFT code and VASP agreed within 0.05 eV on a centre and 1 point on a share nine times in ten, but another choice of orbitals often changes a share by 10 to 60% of itself, and typically moves a centre by 0.1 eV, or by 0.3 for an early metal's d and 0.7 for a metal's p."}, "notes": ["Our DFT code projects the states on free atoms' orbitals, made orthogonal by Löwdin's method, and our own script averages over energy, so counts and shares are approximate.", "A shell's centre is the mean energy of the middle 80% of its filled states, over all its element's atoms, and its marks are the means around their 10% and 90% points. Its count includes its share of the bonds, so a formally empty shell has one too.", "In our tests against measurement (in arXiv:1505.05245 and arXiv:2007.11150), r²SCAN put the d states of Zn and Cd 1.6 to 3.2 eV too high.", "Energies are from the Fermi level, and states are counted down to −12 eV, or −17 for Zn 3d, Ge 4s and Ge 4p. A shell may have gaps between its marks, so its centre is a mean and needn't be a level. Weight in a distant band can pull a mark far out, and the centre too.", "Densities of states are of both spins, and are converged to about 5%, except beside narrow peaks and in dips. Those at the Fermi level are averaged over about 0.1 eV, so beside a steep edge they take in its tail.", "The rest of the states lies in shells that aren't named, such as most elements' outer s, or in no orbital, as between the atoms. Most metals' empty p shells aren't projected on, so their neighbours' counts and shares take in part of that weight.", "These states are calculated without spin–orbit coupling, which would split Ir 5d."], "values": {"filled_shells": {"Ru 4d": {"electrons_per_atom": 7.7, "centre_eV": -2.24, "lower_mark_eV": -5.8, "upper_mark_eV": -0.6}, "Ir 5d": {"electrons_per_atom": 8.3, "centre_eV": -3.03, "lower_mark_eV": -6.1, "upper_mark_eV": -0.9}, "Zn 3d": {"electrons_per_atom": 9.9, "centre_eV": -7.37, "lower_mark_eV": -7.7, "upper_mark_eV": -6.1}, "Ge 4s": {"electrons_per_atom": 1.4, "centre_eV": -10.05, "lower_mark_eV": -11.4, "upper_mark_eV": -4.9}, "Ge 4p": {"electrons_per_atom": 2.9, "centre_eV": -4.96, "lower_mark_eV": -7.8, "upper_mark_eV": -2.0}}, "states_at_the_fermi_level_per_eV_per_atom": 0.26, "mean_states_per_eV_per_atom_in_ranges_from_the_fermi_level": {"−1.5 to 0 eV": 0.95, "−0.3 to 0 eV": 0.33, "0 to 0.3 eV": 0.22, "0 to 1.5 eV": 0.24}, "shares_at_the_fermi_level_percent": {"Ru 4d": 45, "Ir 5d": 23, "Ge 4p": 10, "Ge 4s": 5, "Zn 3d": 2, "the rest": 15}, "states_at_the_fermi_level_per_eV_per_atom_of_its_element": {"Ru 4d": 0.47, "Ir 5d": 0.24, "Zn 3d": 0.018, "Ge 4s": 0.048, "Ge 4p": 0.11}}, "structure": {"cell": {"a": 5.996}, "sites": [["Ru", "4a", 0, 0, 0], ["Ir", "4b", 0.5, 0.5, 0.5], ["Zn", "4c", 0.25, 0.25, 0.25], ["Ge", "4d", 0.75, 0.75, 0.75]], "relaxed_in": "r²SCAN", "starting_structure": "a calculated one from the Alexandria database"}, "ground_state": {"method": "r²SCAN", "program": "our DFT code", "energy_above_hull_meV_per_atom": 19, "magnetic_order": "none"}, "notes_on_the_results": {"notes": ["Within 1.5 eV of the Fermi level the density of states, per eV and atom and averaged over about 0.1 eV, is highest (1.51) at −1.15 eV. It stays above half of that from −1.43 to −0.38 eV. Within 1.5 eV of the Fermi level it is lowest (0.18) at +0.60 eV."]}, "run_times": {"this_property": ["Our DFT code, r²SCAN single point with density of states (4 atoms, 10×10×10 k-mesh, 19×19×19 k-mesh for the density of states): 19 s on 4 vCPUs (AMD EPYC)."]}}